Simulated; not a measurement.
{"step": "N• + H₂ → N–H + H", "site": "a dangling bond on N, backed by three Ga", "place": "1.0 Å into the GaN from interface 2, GaN(1-100) under Si₃N₄", "stack": "Si₃N₄ on GaN(1-100)", "series": ["the step X• + H₂ → X–H + H (X is the site's own atom), at the dangling bonds in a stack of Si₃N₄ on GaN(1-100)"], "model": "The clean cell has 298 atoms and is 12.7 × 10.4 Å in the plane. It repeats 13 Å of GaN and 11 Å of amorphous Si₃N₄, with no vacuum. In the plane the GaN has r²SCAN's lattice constant (a = 3.184 Å). The film is one small, fully bonded network of about 2.8 g/cm³, which stands in for the glass. 10% of its atoms are H, which its band edges and permittivity leave out. Each face has seven Ga–N and seven N–Si bonds to the film. In r²SCAN the highest filled level, which lies mostly on N in the film, is 0.8 eV over the channel's valence edge. One H bridges Ga and Si. The cell is one of 48 networks that were annealed by switching bonds under a model of springs, with 18 H atoms on chosen sorts of site. The learned potential PET-MAD relaxed the lowest, and r²SCAN chose among eight for a low energy, a clean gap, a small field in the channel and a usual density. The cell was aged until 47 anneals and pushes with PET-MAD proposed nothing that r²SCAN put 0.01 eV lower. r²SCAN then relaxed its atoms and its period. A real interface has many local structures, and this is only one.", "method": "Plane-wave PAW DFT in our DFT code, with waves that fade out about a cutoff of 510 eV and end at 561, the one k-point (¼, ¼, ¼) and 0.01 eV of Gaussian smearing. A model of springs sketched routes for this step, with its possible partners and the sides from which they meet. PET-MAD and another learned potential followed those, and proposed 3 routes. The meta-GGA r²SCAN took a single point at each one's top, and relaxed the ends of the lowest 2, with all atoms free in a fixed lattice. It ran a climbing-image nudged elastic band of five inner images on 1 of them. The screened hybrid HSE06 then relaxed that route's ends and band again. The values in the double range-separated hybrid HISS and the long-range corrected hybrid LC-ωPBE are single points on HSE06's structures. The values in r²SCAN+rVV10 and the GGA RPBE are single points on r²SCAN's structures. The periodic images of each stage's fitted dipole are removed by this study's own model of layered dielectrics. Every functional's start, top and end were solved with a search for lower electronic states. This is one step at one site of one model, and another mechanism can be lower. The energies have no vibrations, tunnelling or temperature.", "known_errors": "Against 10 measured activation energies of H₂'s reaction with dangling bonds and of the H's loss, with zero-point terms, HSE06 was 0.35 eV off on average (16% of their size). That missed our marks, but beat predicting no change between like cases. The others' mean misses were: HISS 0.36 eV (17%), r²SCAN 0.39 eV (18%). At the Si and Ge of a channel, its barriers counted from H₂ in the gas were on average 0.33 eV too low (21%), and its energies to free an H atom 0.48 eV too high (18%). Some of the measured barriers count from H₂ dissolved in the oxide, which could move that first error by 0.1 eV (6%) either way. Those are all in Si, SiGe, SiC or SiO₂, and no other material's, passivant's or step's energy was checked. In 162 cases drawn at random, a wider search from another seed found a top over 0.1 eV lower in r²SCAN for 11, by up to 1.05 eV (65% of its barrier). In 124 cases, VASP's r²SCAN barrier on the same structures differed by 0.01 eV on average (0.9%). A site alone was relaxed once from the clean stack's structure, with no search for lower forms. ", "notes": ["In HSE06 and r²SCAN the start reacted as it relaxed, so it was relaxed again with N12–H299 held apart, at about a learned potential's distance. It is no minimum, and energies that count from it depend on that distance.", "In HSE06 and r²SCAN the program warned that the band's barrier is doubtful.", "In HSE06 and r²SCAN no point of the path is higher than its start, which stands for the top.", "In HSE06 and r²SCAN the path passes a well of at least 0.30 eV, which may come from a detour of the band, and only one of its tops was climbed."], "conventions": "The reaction energy is the end's less the start's. Each is this route's own local minimum, with the reactants or the products side by side, and their lowest form can lie well under it. Atoms keep their numbers in the clean stack, but for added ones and the site's own H, which follow those, and z runs across the layers. Each near atom is given in one periodic image, so a bond may cross the cell's edge. An IAO charge is an atom's charge in our DFT code's intrinsic atomic orbitals.", "bonds_in_HSE06": {"broken": ["H299–H300"], "formed": ["N12–H299"]}, "barrier_eV": {"HSE06": 0.0, "HISS": 0.0, "LC-ωPBE": 0.0, "r²SCAN": 0.0, "r²SCAN+rVV10": 0.0, "RPBE": 0.0}, "reverse_barrier_eV": {"HSE06": 1.09, "HISS": 1.14, "LC-ωPBE": 1.24, "r²SCAN": 1.0, "r²SCAN+rVV10": 1.02, "RPBE": 0.86}, "reaction_energy_eV": {"HSE06": -1.09, "HISS": -1.14, "LC-ωPBE": -1.24, "r²SCAN": -1.0, "r²SCAN+rVV10": -1.02, "RPBE": -0.86}, "eV over the neutral dangling bond alone and H₂ in the gas": {"start": {"HSE06": 1.06, "HISS": 1.06, "LC-ωPBE": 1.09, "r²SCAN": 1.02, "r²SCAN+rVV10": 0.9, "RPBE": 1.4}, "top": {"HSE06": 1.06, "HISS": 1.06, "LC-ωPBE": 1.09, "r²SCAN": 1.02, "r²SCAN+rVV10": 0.9, "RPBE": 1.4}, "end": {"HSE06": -0.03, "HISS": -0.09, "LC-ωPBE": -0.16, "r²SCAN": 0.01, "r²SCAN+rVV10": -0.13, "RPBE": 0.54}}, "eV over the neutral passivated site alone and a free H atom": {"start": {"HSE06": 1.23, "HISS": 1.27, "LC-ωPBE": 1.37, "r²SCAN": 0.95, "r²SCAN+rVV10": 0.87, "RPBE": 1.14}, "top": {"HSE06": 1.23, "HISS": 1.27, "LC-ωPBE": 1.37, "r²SCAN": 0.95, "r²SCAN+rVV10": 0.87, "RPBE": 1.14}, "end": {"HSE06": 0.14, "HISS": 0.13, "LC-ωPBE": 0.13, "r²SCAN": -0.06, "r²SCAN+rVV10": -0.15, "RPBE": 0.28}}, "reaction_energy_between_the_separated_parts_eV": {"HSE06": -0.17, "HISS": -0.22, "LC-ωPBE": -0.29, "r²SCAN": 0.07, "r²SCAN+rVV10": 0.03, "RPBE": 0.26}, "agreement_of_the_functionals": {"spread_of_the_barrier": "0.00 eV, where HSE06's barrier is 0.00 eV", "all_give_the_reaction_energy_one_sign": true}, "paths": {"HSE06": {"distance_along_it_angstrom": [0.0, 0.69, 1.33, 2.08, 2.93, 3.67, 4.33], "uncorrected_energy_eV": [0.0, -0.77, -1.11, -0.84, -0.81, -1.05, -1.09], "lengths_angstrom": {"N12–H299": [1.83, 1.05, 1.02, 1.02, 1.02, 1.02, 1.02], "H299–H300": [0.77, 1.36, 1.98, 2.36, 2.94, 3.55, 3.92]}}, "r²SCAN": {"distance_along_it_angstrom": [0.0, 0.69, 1.39, 2.04, 2.91, 3.68, 4.36], "uncorrected_energy_eV": [0.0, -0.72, -1.04, -0.82, -0.74, -0.96, -1.0], "lengths_angstrom": {"N12–H299": [1.83, 1.05, 1.02, 1.02, 1.02, 1.02, 1.02], "H299–H300": [0.77, 1.4, 2.02, 2.35, 2.94, 3.56, 3.88]}}}, "hydrogen's_vibrations_in_r²SCAN": {"moving_atoms_with_all_others_held": ["H299", "H300"], "harmonic_modes_per_cm": {"start": [307, 680, 751, 845, 901, 3654], "top": [307, 680, 751, 845, 901, 3654], "end": [256, 356, 384, 919, 1044, 3286], "H₂ in the gas": [4437]}, "zero_point_energy_to_add_eV": {"barrier": {"H": 0.0, "D": 0.0}, "top_over_H₂_in_the_gas": {"H": 0.17, "D": 0.12}, "reverse_barrier": {"H": 0.055, "D": 0.039}, "reaction_energy": {"H": -0.055, "D": -0.039}}}, "electrons_in_HSE06": {"gap of GaN, eV": 3.21, "start": {"iao_charges": {"H299": 0.01, "H300": 0.06, "N12": -0.63}, "hirshfeld_spins": {"N12": 0.67}, "localised orbitals over the valence edge of GaN": [{"eV": 2.22, "spin": "down", "filling": 0.0, "largest_shares": {"N12": 0.57}}]}, "top": {"iao_charges": {"H299": 0.01, "H300": 0.06, "N12": -0.63}, "hirshfeld_spins": {"N12": 0.67}, "localised orbitals over the valence edge of GaN": [{"eV": 2.22, "spin": "down", "filling": 0.0, "largest_shares": {"N12": 0.57}}]}, "end": {"iao_charges": {"H299": 0.29, "H300": -0.02, "N12": -0.83}, "hirshfeld_spins": {"H300": 0.63}, "localised orbitals over the valence edge of GaN": [{"eV": 4.59, "spin": "down", "filling": 0.0, "largest_shares": {"H300": 0.26, "Ga13": 0.04}}]}}, "ends_in_HSE06": {"start": [{"atom": "H299", "bonds_angstrom": {"H300": 0.769}}, {"atom": "H300", "bonds_angstrom": {"H299": 0.769}}, {"atom": "N12", "bonds_angstrom": {"Ga22": 1.889, "Ga29": 1.895, "Ga10": 1.907}, "bond_angles_degrees": [114.6, 117.9, 119.6]}], "end": [{"atom": "H299", "bonds_angstrom": {"N12": 1.019}}, {"atom": "H300", "bonds_angstrom": {}}, {"atom": "N12", "bonds_angstrom": {"H299": 1.019, "Ga29": 1.902, "Ga22": 1.911, "Ga10": 1.94}, "bond_angles_degrees": [103.9, 105.3, 109.6, 110.6, 112.6, 114.2]}]}, "near_atoms_in_HSE06_angstrom": {"start": {"H300": [0.0, 0.0, 0.0], "H299": [-0.21, -0.63, 0.39], "N246": [-0.79, 1.51, -0.9], "Si219": [1.95, -1.03, -0.4], "Ga6": [-0.84, 1.89, 1.11], "N292": [2.26, 0.64, -0.59], "N298": [0.67, -2.04, -1.18], "Si220": [-2.0, 0.36, -1.49], "N12": [-0.84, -1.52, 1.86], "N30": [0.72, 1.23, 2.21], "Ga29": [0.78, -0.7, 2.43], "N281": [-2.12, -1.43, -1.12], "N16": [2.23, -1.41, 1.34], "Si197": [-0.93, -2.76, -1.34], "Ga22": [-2.41, -0.66, 2.45], "Si223": [2.74, 1.04, -2.22], "N253": [-1.85, 0.52, -3.28], "Si215": [-3.68, -1.12, -0.25], "Ga10": [-0.9, -3.42, 1.62], "N280": [1.57, 2.17, -2.85], "N283": [-0.98, -4.0, -0.13], "N11": [-3.88, -1.4, 1.5], "N48": [0.76, -1.38, 4.24], "N286": [3.18, -0.21, -3.42], "N32": [0.68, -4.03, 2.53], "N47": [-2.45, -1.38, 4.25], "N28": [-2.52, -4.04, 2.49], "N297": [-0.13, 0.0, -5.48]}, "top, those over 0.1 Å from the start": {}, "end, those over 0.1 Å from the start": {"H300": [0.74, -0.36, -2.8], "H299": [-0.9, -1.19, 0.65], "N12": [-0.84, -1.44, 1.64]}}, "run_times": ["r²SCAN relaxation in our DFT code (298 atoms): 88 s on 16 vCPUs (AMD EPYC).", "r²SCAN single point with a search for lower states in our DFT code, 4 runs (297 to 299 atoms): 146 to 373 s each on 16 vCPUs (AMD EPYC).", "sketches of the reaction's routes from a model of springs: 3 s on 2 vCPUs (AMD EPYC).", "searches for saddles and their ends with a learned potential, and not DFT (299 atoms): 25 s on one shared H100.", "r²SCAN single point in our DFT code, 3 runs (299 atoms): 137 to 144 s each on 16 vCPUs (AMD EPYC).", "r²SCAN relaxation of a reaction's end in our DFT code, 6 runs (297 to 299 atoms): 261 to 1,130 s each on 16 vCPUs (AMD EPYC).", "search of the reaction's routes with the learned potential PET-MAD (299 atoms): 1,487 s on 16 vCPUs (AMD EPYC).", "r²SCAN elastic band in our DFT code (299 atoms): 1,737 s on 32 vCPUs (AMD EPYC).", "HSE06 relaxation in our DFT code (298 atoms): 22 s on one H200.", "HSE06 single point with a search for lower states in our DFT code, 3 runs (297 to 299 atoms): 43 to 47 s each on one H200.", "HSE06 relaxation of a reaction's end in our DFT code, 2 runs (299 atoms): 31 to 65 s each on one H100.", "HSE06 relaxation of a reaction's end in our DFT code, 2 runs (297 to 299 atoms): 21 to 31 s each on one H200.", "HSE06 elastic band in our DFT code (299 atoms): 222 s on one H100.", "HSE06 single point with a search for lower states in our DFT code (299 atoms): 49 s on one H100.", "HISS single point with a search for lower states in our DFT code, 4 runs (297 to 299 atoms): 59 to 80 s each on one H200.", "RPBE single point with a search for lower states in our DFT code, 4 runs (297 to 299 atoms): 155 to 440 s each on 16 vCPUs (AMD EPYC, Intel Xeon).", "r²SCAN+rVV10 single point with a search for lower states in our DFT code, 4 runs (297 to 299 atoms): 221 to 448 s each on 16 vCPUs (AMD EPYC, Intel Xeon).", "LC-ωPBE single point with a search for lower states in our DFT code, 3 runs (297 to 299 atoms): 82 to 111 s each on one H200.", "LC-ωPBE single point with a search for lower states in our DFT code (299 atoms): 87 s on one H100.", "r²SCAN displacements of hydrogen in our DFT code, 2 runs (299 atoms): 1,085 to 1,121 s each on 16 vCPUs (AMD EPYC)."]}